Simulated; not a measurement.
{"subject": "Segregation of N as an interstitial to the coincidence interface of tetragonal MoSi2(110) with N-terminated wurtzite AlN(000-1)", "series": ["Guests as interstitials at the coincidence interface of tetragonal MoSi2(110) with N-terminated wurtzite AlN(000-1), in which the guest changes", "N as an interstitial at the interfaces of MoSi2 (C11b), in which the other material or the faces that meet changes"], "method": "Plane-wave PAW r²SCAN, at a cutoff of 510 eV, with no spin–orbit coupling, zero-point energy or entropy. The periodic cell has 153 sites and one guest for every 0.71 nm² of the interface, 9.0 Å from its images. Its size is fixed, and its second interface, whose atoms are held, is 15.7 Å away across the MoSi2. The learned potential PET-MAD proposed forms at the interface from 66 starts. r²SCAN relaxed 6 of those forms, mostly the likeliest to be lowest. The perfect crystal, in a cell of 81 sites, was searched likewise. The potential also started the guest on the host's sites, with that atom pushed into a hole or onto the face, and in further holes. Forms that DFT found lower from those are included. Throughout, the perfect crystal included, the guest is an added atom. It may prefer another sort of site, which isn't compared here. A guest beside a vacancy wasn't tried, and a large one may lie lower there. Nor was it tried on the sites of the AlN or inside that, where it may lie lower. Relaxations ran to 0.015 eV/Å, looser than the program's default, on 6 k-points with a Gaussian smearing of 0.25 eV. Each energy is a single point on 30 k-points, at a smearing of 0.15 eV, with a search for lower electronic states, extrapolated to no smearing. In those the program solves a few k-points and interpolates to the rest, which isn't its default, and the search's trials take a coarser mesh. The other cells' meshes are about as dense. The other methods are such single points on r²SCAN's lowest structures, scaled to their own volume of MoSi2: PBEsol (480 eV, lengths × 0.9978) and RPBE (480 eV, lengths × 1.0101). Neighbours are an element's atoms up to 1.25 times as far as its nearest. A segregation energy is a form's energy less that of the guest's lowest form in the perfect crystal, so a negative one means that the interface binds it. The perfect crystal's lowest form was also relaxed in r²SCAN in a cell of 432 sites. That changes its lowest energy by -0.02 eV in r²SCAN, -0.02 eV in PBEsol and -0.03 eV in RPBE, and the segregation energies count from there. Whether the guest would dissolve or precipitate isn't tested.", "known_errors": "In our tests on 6 cases at interfaces, twice the area moved the lowest segregation energy by 0.04 eV on average (8% of the mean size, and at most 0.11 eV), and the change in the work of separation by 0.07 eV on average (8% of the mean size, and at most 0.18 eV). Harder searches on other potentials found a form over 0.05 eV lower, in the bulk or at the interface, in none of 20 random cases, and on the faces in 4 of 20. None of those tests had a compound wire or SiO2. An added guest in a conducting compound has many forms. In MoSi2 and WSi2 a defect's energy can converge slowly with the cell's size. So a weak binding's sign may differ at a lower coverage. ", "lab_check": "Too few measurements could be compared to pass or fail our segregation energies at interfaces. Against the only one, a loosely measured enthalpy at Al's interface with Al₂O₃, r²SCAN bound the guest too weakly, by 57% of the measured size.", "clean_interface": {"method": "r²SCAN", "surface_cells_of_wire_and_partner": [4, 9], "angle_between_their_shortest_lattice_vectors_deg": 0.1, "wire_strain_percent": 0, "partner_principal_strains_percent": [-2.8, -3.1], "wire_thickness_A": 15.7, "partner_thickness_A": 10.5, "wire_atoms_in_a_full_layer": 12, "wire_atoms_added_at_the_interface": 9, "wires_outer_layers": [{"atoms": 9, "spacing_from_the_partners_first_layer_A": 1.87}], "pairs_across_the_interface": {"Mo-Al": {"shortest_A": 3.15, "within_3.3_A": {"pairs_per_nm2": 9.9, "mean_A": 3.2}}, "Mo-N": {"shortest_A": 2.15, "within_2.7_A": {"pairs_per_nm2": 4.2, "mean_A": 2.19}}, "Si-Al": {"shortest_A": 2.7, "within_2.78_A": {"pairs_per_nm2": 2.8, "mean_A": 2.71}}, "Si-N": {"shortest_A": 1.78, "within_2.18_A": {"pairs_per_nm2": 8.5, "mean_A": 1.81}}}, "work_of_separation_J_m2": 4.96, "parted_face": "The faces keep the interface's own arrangement or number of atoms, so they aren't both perfect.", "work_of_adhesion_against_a_perfect_face_J_m2": 3.94, "work_of_parting_one_layer_within_the_wire_J_m2": 3.26, "found_by": "learned potentials' searches over translations and the number of the wire's formula units, with the lowest forms relaxed in r²SCAN. The orientation and termination were chosen, and the interface was kept sharp."}, "in_the_perfect_crystal": [{"form": "interstitial", "r²SCAN": {"nearest_site_of_the_clean_cell_A": 1.64, "guest_to_neighbours_A": {"Si": [1.75, 1.75], "Mo": [2.05, 2.05]}, "guest_Voronoi_volume_A3": 8.5, "largest_move_of_the_host_A": 0.2, "guest_Bader_charge_e": -2.16}}, {"form": "interstitial", "r²SCAN": {"nearest_site_of_the_clean_cell_A": 1.41, "guest_to_neighbours_A": {"Si": [1.72, 1.72], "Mo": [1.97, 2.35, 2.35]}, "guest_Voronoi_volume_A3": 9.6, "largest_move_of_the_host_A": 0.39, "guest_Bader_charge_e": -2.12, "above_the_lowest_eV": 0.49}}], "at_the_interface": [{"form": "interstitial, 1.8 Å from the plane", "such_places_per_nm2": 1.41, "r²SCAN": {"nearest_site_of_the_clean_cell_A": 1.78, "guest_to_neighbours_A": {"Si": [1.75, 1.83, 1.87], "Mo": [2.24]}, "guest_Voronoi_volume_A3": 11.8, "largest_move_of_the_host_A": 0.15, "guest_Bader_charge_e": -2.3, "segregation_energy_eV": -3.89}}, {"form": "interstitial, 1.8 Å from the plane", "such_places_per_nm2": 1.41, "r²SCAN": {"nearest_site_of_the_clean_cell_A": 1.76, "guest_to_neighbours_A": {"Si": [1.75, 1.82, 1.87], "Mo": [2.24]}, "guest_Voronoi_volume_A3": 11.8, "largest_move_of_the_host_A": 0.14, "guest_Bader_charge_e": -2.3, "segregation_energy_eV": -3.88}}, {"form": "interstitial, 1.2 Å from the plane", "such_places_per_nm2": 1.41, "r²SCAN": {"nearest_site_of_the_clean_cell_A": 1.59, "guest_to_neighbours_A": {"Si": [1.73, 1.75], "Mo": [2.07, 2.14]}, "guest_Voronoi_volume_A3": 10.6, "largest_move_of_the_host_A": 0.42, "guest_Bader_charge_e": -2.04, "segregation_energy_eV": -3.83}}, {"form": "interstitial, 1.2 Å from the plane", "such_places_per_nm2": 1.41, "r²SCAN": {"nearest_site_of_the_clean_cell_A": 1.9, "guest_to_neighbours_A": {"Si": [1.82, 1.86, 1.86, 1.87]}, "guest_Voronoi_volume_A3": 9.7, "largest_move_of_the_host_A": 0.66, "guest_Bader_charge_e": -2.47, "segregation_energy_eV": -3.48}}, {"form": "interstitial, 1.2 Å from the plane", "such_places_per_nm2": 1.41, "r²SCAN": {"nearest_site_of_the_clean_cell_A": 1.92, "guest_to_neighbours_A": {"Si": [1.83, 1.86, 1.86, 1.87]}, "guest_Voronoi_volume_A3": 9.9, "largest_move_of_the_host_A": 0.66, "guest_Bader_charge_e": -2.45, "segregation_energy_eV": -3.48}}, {"form": "interstitial, 1.2 Å from the plane", "such_places_per_nm2": 1.41, "r²SCAN": {"nearest_site_of_the_clean_cell_A": 1.45, "guest_to_neighbours_A": {"Si": [1.72, 1.73], "Mo": [2.17, 2.23]}, "guest_Voronoi_volume_A3": 11.1, "largest_move_of_the_host_A": 0.35, "guest_Bader_charge_e": -2.09, "segregation_energy_eV": -3.45}}], "lowest_form": {"segregation_energy_eV": {"r²SCAN": -3.89, "PBEsol": -3.5, "RPBE": -3.42}, "agreement": "The methods agree on the sign. In r²SCAN, PBEsol and RPBE the interface binds the guest. They span 0.47 eV, or 12% of the largest."}, "cohesion": {"method": "The cell is parted between its two materials by 13 Å of vacuum, with a dipole correction, and relaxed. The change in the work of separation is the guest's energy on the faces less that in its lowest form at the interface (Rice and Wang's measure), so a positive one strengthens it and a negative one embrittles it. This is ideal brittle parting, with no plasticity, and it matters only as far as the guest gathers there. r²SCAN relaxed 14 of the potential's forms on the faces. The two materials stay joined at the cell's second interface.", "lab_check": "This sort missed its lab check, of the sign of a guest's effect on adhesion. With the guest in the lowest form that counted on either face, r²SCAN (in some cases r²SCAN+rVV10) had the right sign in 12 of 13 cases where it lowers a measured adhesion, and in 6 of 11 where it raises one (3 of 11 before we found values on oxides' faces unsound, and stopped counting them). With the guest kept on the wire's face those were 9 of 13 and 9 of 11. Most of the measurements are loose, and a bare face can be far more reactive than a real one.", "doubts": ["Some of these results are doubtful; see the notes after them."], "with_the_guest_on_the_face_of_the_wire": {"form": "added, 0.6 Å beyond the outermost plane of the face of MoSi2, with an atom of Si pushed out of its site", "r²SCAN": {"site_without_the_guest": {"neighbours": "2 Si at a mean 2.52 Å and 3 Mo at a mean 2.58 Å"}, "guest_to_the_pushed_atom_A": 4.24, "guest_off_that_site_A": 1.98, "guest_to_neighbours_A": {"Mo": [1.82, 1.88]}, "largest_move_of_the_host_but_for_the_pushed_atom_A": 1.75, "guest_Bader_charge_e": -1.1, "change_in_work_function_eV": 0.28, "segregation_energy_eV": -4.94}, "change_in_work_of_separation_eV_per_guest": {"r²SCAN": -1.05, "PBEsol": -1.01, "RPBE": -1.19}, "at_this_coverage": {"r²SCAN": {"J_m2": -0.24, "percent_of_the_clean_work": -4.8}}, "agreement": "The methods agree on the sign. In r²SCAN, PBEsol and RPBE it lowers the work of separation of the interface. They span 0.18 eV, or 15% of the largest."}, "with_the_guest_on_the_face_of_the_other_material": {"form": "added, 2.1 Å beyond the outermost plane of the face of AlN", "r²SCAN": {"guest_to_neighbours_A": {"N": [1.09]}, "largest_move_of_the_host_A": 1.3, "guest_Bader_charge_e": 0.17, "change_in_work_function_eV": 0.1, "segregation_energy_eV": -3.09}, "change_in_work_of_separation_eV_per_guest": {"r²SCAN": 0.8, "PBEsol": -0.14, "RPBE": -0.45}, "at_this_coverage": {"r²SCAN": {"J_m2": 0.18, "percent_of_the_clean_work": 3.6}}, "agreement": "The methods disagree on the sign. In PBEsol and RPBE it lowers the work of this parting, which isn't the easiest. In r²SCAN it raises the work of this parting, which isn't the easiest. They span 1.25 eV, or 156% of the largest."}, "notes_on_the_results": {"doubts": ["In a form that counts on the faces, the pushed Si atom lies 4.2 Å from the guest. So they're nearly two separate defects, which may gain more by parting further than was allowed.", "A form that counts on the faces moves three or more of the host's atoms by over 0.6 Å in this narrow cell, so its energy may depend on the coverage. ", "In r²SCAN, PBEsol and RPBE, on the faces, the cell without the guest is magnetic, and the guest can change its moments.", "The clean MoSi2 parts more easily within itself, so this isn't where the joint would break, and its own atoms may also gain by staying on the other face.", "So its faces are metastable, and the value of a guest that disturbs them is unsure by up to about 1.1 eV."]}}, "structure": {"about": "The lowest form at the interface, relaxed in r²SCAN, in Å, from the guest outwards. The interface is normal to z.", "cell": [[9.035, 0.0, 0.0], [4.496, 7.837, 0.0], [1.153, 0.649, 26.192]], "atoms": "N 0.00 0.00 0.00; Si 0.97 -0.95 1.11; Si -1.39 -0.10 -1.19; Si 0.73 1.27 -1.16; Mo 0.95 -1.42 -1.46; N 0.48 -0.70 2.79; Si -1.52 2.32 1.02; Si 2.60 1.47 0.99; Si -1.40 -2.66 -1.21; Mo -1.51 2.56 -1.40; Si -3.14 -0.27 0.95; Si 3.00 0.05 -1.52; N -1.02 1.93 2.69; Al -1.05 0.18 3.32; Si -0.57 -3.43 0.95; Mo 3.44 -0.88 0.68; Mo -0.29 0.57 -3.59; N -2.56 -0.67 2.64; N 2.01 1.88 2.68; Mo 1.95 -3.27 0.78; Al 2.02 0.16 3.45; Si 0.83 3.79 -1.15; Si -3.62 1.12 -1.49; Mo -3.61 -1.41 -1.32; Si -0.27 -2.04 -3.58; Mo 3.03 2.57 -1.31; Si 1.96 -0.75 -3.64; Al 0.47 -2.45 3.45; Al 0.51 2.77 3.31; N -1.04 -3.30 2.70; Si -2.52 -0.76 -3.59; Si 1.95 1.90 -3.58; N 3.50 -0.71 2.89; Si -0.31 3.19 -3.57; Si -2.53 1.88 -3.63; Al -2.54 -2.41 3.31; N 1.98 -3.30 2.94; Al -2.56 2.80 3.45; N -1.03 0.17 5.22; Al -4.06 0.20 3.44; Mo 1.99 -3.36 -3.64; Mo 5.03 2.10 0.67; Mo -2.53 -3.35 -3.56; Mo 4.23 0.57 -3.61; Si -4.52 -3.20 0.94; Al 3.50 2.79 3.40; N 1.97 0.18 5.31; N -4.02 -3.32 2.68; N 0.46 -2.44 5.31; N 0.48 2.77 5.21; Al 0.46 -0.69 5.93; Si -1.40 -0.07 -5.85; Si 0.82 1.22 -5.85; N 4.99 1.93 2.88; Mo 0.84 -1.38 -5.86; N -2.52 -2.43 5.21; Al -1.02 1.90 5.91; Si -4.78 -2.04 -3.61; Si 4.20 3.18 -3.61; Al -2.53 -0.70 5.92; N -2.53 2.77 5.33; Al 1.98 1.92 5.93; Mo -1.42 2.54 -5.86; Si -1.42 -2.70 -5.85; Si -5.89 -2.68 -1.40; Si 3.11 -0.07 -5.88; N -4.03 0.18 5.31; Si 5.30 3.85 -1.40; Al -1.04 -3.31 5.95; Al 3.50 -0.70 5.92; N 3.47 2.80 5.29; Al -5.54 -2.44 3.44; Mo -3.67 -1.38 -5.84; Si -3.68 1.23 -5.88; Al 1.99 -3.32 5.93; Mo 3.09 2.53 -5.85; Si 0.86 -3.99 -5.87; N 0.47 -0.71 7.81; Al -4.01 -3.32 5.89; Si -3.65 -3.99 -5.84; Al 4.99 1.92 5.95; N -5.53 -2.45 5.32; N -1.03 1.89 7.80; Mo -0.29 0.58 -8.11; N -2.52 -0.71 7.80; N 1.98 1.91 7.80; Si -0.27 -2.03 -8.13; Si 1.96 -0.73 -8.13; Si -2.55 -0.73 -8.11; Al -1.03 0.16 8.48; N 3.50 -0.70 7.79; N -1.03 -3.32 7.83; Si 1.98 1.89 -8.13; Al 1.99 0.16 8.42; N 1.98 -3.33 7.81; Si -2.54 1.90 -8.13; Si -0.30 3.19 -8.12; Si -5.94 -2.70 -5.87; Al 0.49 -2.45 8.48; Al 0.48 2.78 8.43; Mo 1.98 -3.34 -8.12; Mo -2.54 -3.34 -8.09; Mo 4.23 0.58 -8.10; Al -2.53 -2.45 8.47; Al -2.53 2.77 8.47; N -4.01 -3.33 7.76; Al -4.04 0.16 8.46; N 4.98 1.91 7.84; Al 3.48 2.77 8.51; Si -4.79 -2.03 -8.11; Si 4.21 3.19 -8.14; Al -5.53 -2.46 8.38; N -1.03 0.15 10.38; N 2.00 0.15 10.29; Si -1.41 -0.06 -10.39; Mo 0.84 -1.37 -10.38; Si 0.82 1.23 -10.42; N 0.50 -2.44 10.36; N 0.48 2.78 10.29; Mo -1.42 2.55 -10.38; Si -1.42 -2.69 -10.39; Si 3.10 -0.06 -10.39; N -2.55 -2.45 10.36; N -2.52 2.76 10.36; Mo -3.68 -1.37 -10.32; Al 0.51 -0.67 11.03; Si -3.69 1.24 -10.39; Mo 3.10 2.55 -10.36; N -4.04 0.13 10.35; Si 0.87 -3.97 -10.45; Al -0.98 1.89 11.03; N 3.47 2.76 10.40; Al 1.93 1.86 11.02; Al -2.53 -0.72 11.07; Al 3.47 -0.76 10.95; Al -1.02 -3.31 11.07; Al 2.03 -3.31 11.00; Si -3.66 -3.98 -10.39; N -5.53 -2.46 10.24; Al -4.07 -3.33 10.96; Si -5.95 -2.69 -10.39; Al 5.01 1.88 11.06; Mo -0.30 0.59 -12.63; Si -0.28 -2.03 -12.65; Si 1.97 -0.70 -12.67; Si -2.59 -0.74 -12.57; Si 1.97 1.90 -12.66; Si -2.56 1.91 -12.65; Si -0.28 3.20 -12.67; Mo -2.55 -3.32 -12.51; Mo 4.23 0.58 -12.52; Mo 1.99 -3.32 -12.66; Si -4.77 -2.00 -12.56; Si 4.17 3.18 -12.72"}, "run_times": ["relaxations with the learned potential PET-MAD, which propose the guest's sites, 4 runs (81 to 153 atoms): 136 to 507 s each on 16 vCPUs (AMD EPYC, Intel Xeon).", "r²SCAN relaxation, 19 runs (81 to 154 atoms): 67 to 441 s each on 8 vCPUs (AMD EPYC, Intel Xeon).", "r²SCAN single point, with a search for lower electronic states, in the DFT code, 5 runs (81 to 82 atoms): 309 to 489 s each on 8 vCPUs (AMD EPYC).", "PBEsol stresses of the perfect crystal, for its lattice, in the DFT code (3 atoms): 20 s on 16 vCPUs (AMD EPYC).", "PBEsol single point, with a search for lower electronic states, in the DFT code, 4 runs (81 to 82 atoms): 178 to 201 s each on 8 vCPUs (AMD EPYC, Intel Xeon).", "RPBE stresses of the perfect crystal, for its lattice, in the DFT code (3 atoms): 19 s on 16 vCPUs (AMD EPYC).", "RPBE single point, with a search for lower electronic states, in the DFT code, 4 runs (81 to 82 atoms): 123 to 208 s each on 8 vCPUs (AMD EPYC).", "r²SCAN single point, with a search for lower electronic states, in the DFT code, 2 runs (153 atoms): 41 to 153 s each on one H200.", "r²SCAN single point, with a search for lower electronic states, in the DFT code, 6 runs (154 atoms): 468 to 755 s each on 16 vCPUs (AMD EPYC).", "PBEsol single point, with a search for lower electronic states, in the DFT code, 3 runs (153 to 154 atoms): 19 to 56 s each on one H200.", "RPBE single point, with a search for lower electronic states, in the DFT code, 3 runs (153 to 154 atoms): 20 to 67 s each on one H200.", "r²SCAN relaxation, 18 runs (153 to 154 atoms): 25 to 63 s each on one H200.", "r²SCAN relaxation, 5 runs (153 to 154 atoms): 659 to 2,818 s each on 16 vCPUs (AMD EPYC, Intel Xeon).", "r²SCAN relaxation, 9 runs (153 to 433 atoms): 20 to 142 s each on one H100.", "r²SCAN single point, with a search for lower electronic states, in the DFT code, 5 runs (154 to 433 atoms): 74 to 210 s each on one H100.", "PBEsol single point, with a search for lower electronic states, in the DFT code, 5 runs (154 to 433 atoms): 28 to 78 s each on one H100.", "RPBE single point, with a search for lower electronic states, in the DFT code, 5 runs (154 to 433 atoms): 32 to 81 s each on one H100.", "rev-vdW-DF2 stresses of the perfect crystal, for its lattice, in the DFT code (3 atoms): 36 s on 16 vCPUs (Intel Xeon).", "rev-vdW-DF2 single point, with a search for lower electronic states, in the DFT code, 2 runs (81 to 82 atoms): 142 to 218 s each on 8 vCPUs (AMD EPYC, Intel Xeon).", "rev-vdW-DF2 single point, with a search for lower electronic states, in the DFT code, 2 runs (432 to 433 atoms): 28 to 55 s each on one H100."]}